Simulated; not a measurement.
{"series": "Zn in place of Ru at the grain boundaries of RuAl (CsCl type)", "what_changes": "the boundary", "about": "These values are gathered from the members' own records, and the series may have further members that aren't given here. A pair of members is compared in the methods that have both. The methods disagree on it if two put it in opposite orders, each by more than any stated margin, and it's otherwise too close to tell if one is within that margin. Signs are counted likewise. A percentage is null where the mean size is within the margin. Agreement between methods doesn't show that they're right.", "quantities": [{"quantity": "segregation energy, in eV: the guest's lowest form at the boundary less its lowest in the bulk, so negative where it's bound", "methods_and_checks": ["r²SCAN relaxations, from a learned potential's search, with the other methods as single points on those structures, scaled to their own lattices. They're at 0 K, with one guest in a small periodic cell. A guest is kept to its named sort of site, in the bulk too, though it may prefer another. In our tests on 6 cases in conducting compounds, twice the area moved the lowest segregation energy by 0.03 eV on average (3% of the mean size, and at most 0.05 eV), and the change in the work of separation by 0.02 eV on average (2% of the mean size, and at most 0.03 eV). Harder searches on other potentials found a form over 0.05 eV lower, in the bulk or at the boundary, in 1 of 20 random cases, and on the faces in 1 of 20. The wider cells were of NiAl, RuAl and TiN, the searches were in those, ZrN and TaN, and neither had a silicide or an antisite. Too few measurements could be compared to pass or fail our segregation energies in conducting compounds. Against the only one, a loosely measured free energy in NiAl, r²SCAN bound the guest too strongly, by 438% of the measured size."], "members": [{"member": "Σ3 (112)[1-10] symmetric tilt boundary", "note": "In r²SCAN, at the boundary, the cell without the guest is magnetic, which may be an artefact.", "r²SCAN": -0.32, "PBEsol": -0.37, "RPBE": -0.34}, {"member": "Σ5 (310)[001] symmetric tilt boundary", "r²SCAN": -0.52, "PBEsol": -0.59, "RPBE": -0.59}, {"member": "Σ3 (111)[1-10] symmetric tilt boundary", "r²SCAN": -0.08, "PBEsol": -0.22, "RPBE": -0.12}], "agreement": {"margin": 0.05, "all methods": {"on_each_member's_sign": {"agree": 3, "disagree": 0}, "on_each_pair's_order": {"agree": 3, "disagree": 0}}, "PBEsol against r²SCAN": {"on_each_member's_sign": {"agree": 3, "disagree": 0}, "on_each_pair's_order": {"agree": 3, "disagree": 0}, "mean_difference": -0.0867, "mean_absolute_difference_as_percent_of_the_mean_size": 28.3, "mean_absolute_difference_in_changes_between_members_as_percent_of_their_mean_size": 20.5}, "RPBE against r²SCAN": {"on_each_member's_sign": {"agree": 3, "disagree": 0}, "on_each_pair's_order": {"agree": 3, "disagree": 0}, "mean_difference": -0.0433, "mean_absolute_difference_as_percent_of_the_mean_size": 14.1, "mean_absolute_difference_in_changes_between_members_as_percent_of_their_mean_size": 11.4}}}, {"quantity": "change in the ideal work of separation, in eV for each guest, when the boundary is parted into two free faces, with the guest in its lowest form on or just under either face", "methods_and_checks": ["r²SCAN relaxations, from a learned potential's search, with the other methods as single points on those structures, scaled to their own lattices. They're at 0 K, with one guest in a small periodic cell. A guest is kept to its named sort of site, in the bulk too, though it may prefer another. In our tests on 6 cases in conducting compounds, twice the area moved the lowest segregation energy by 0.03 eV on average (3% of the mean size, and at most 0.05 eV), and the change in the work of separation by 0.02 eV on average (2% of the mean size, and at most 0.03 eV). Harder searches on other potentials found a form over 0.05 eV lower, in the bulk or at the boundary, in 1 of 20 random cases, and on the faces in 1 of 20. The wider cells were of NiAl, RuAl and TiN, the searches were in those, ZrN and TaN, and neither had a silicide or an antisite. Too few measurements could be compared to pass or fail our changes to cohesion in conducting compounds. r²SCAN had the right sign for 0 of 2 guests that mechanical tests find to strengthen NiAl's boundaries, or for 2 of 2 with the guest left where the cut finds it. No other compound was checked."], "members": [{"member": "Σ3 (112)[1-10] symmetric tilt boundary", "note": "In r²SCAN, at the boundary, the cell without the guest is magnetic, which may be an artefact. In r²SCAN, on the faces, the cell without the guest is magnetic, which may be an artefact.", "r²SCAN": -1.19, "PBEsol": -1.42, "RPBE": -1.31}, {"member": "Σ5 (310)[001] symmetric tilt boundary", "note": "In r²SCAN, PBEsol and RPBE, on the faces, the cell without the guest is magnetic, and the guest can change its moments.", "r²SCAN": -1.21, "PBEsol": -1.14, "RPBE": -1.08}, {"member": "Σ3 (111)[1-10] symmetric tilt boundary", "note": "A form on the faces that relaxed about 0.5 eV lower isn't counted, since in it the guest and another defect lie apart. In r²SCAN, PBEsol and RPBE, on the faces, the cell without the guest is magnetic, and the guest can change its moments. So its faces are metastable, and the value of a guest that disturbs them is unsure by up to about 0.8 eV. ", "r²SCAN": -1.64, "PBEsol": -1.95, "RPBE": -1.77}], "agreement": {"margin": 0.05, "all methods": {"on_each_member's_sign": {"agree": 3, "disagree": 0}, "on_each_pair's_order": {"agree": 2, "disagree": 0, "too_close_to_tell": 1}}, "PBEsol against r²SCAN": {"on_each_member's_sign": {"agree": 3, "disagree": 0}, "on_each_pair's_order": {"agree": 2, "disagree": 0, "too_close_to_tell": 1}, "mean_difference": -0.157, "mean_absolute_difference_as_percent_of_the_mean_size": 15.1, "mean_absolute_difference_in_changes_between_members_as_percent_of_their_mean_size": 84.4}, "RPBE against r²SCAN": {"on_each_member's_sign": {"agree": 3, "disagree": 0}, "on_each_pair's_order": {"agree": 2, "disagree": 0, "too_close_to_tell": 1}, "mean_difference": -0.04, "mean_absolute_difference_as_percent_of_the_mean_size": 9.4, "mean_absolute_difference_in_changes_between_members_as_percent_of_their_mean_size": 57.8}}}]}